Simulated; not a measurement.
{"formula": "La3Al2Ge2", "space_group": "Immm", "property": "relaxed structure and formation energy", "method": {"name": "r²SCAN", "program": "dft", "known_error": "On alloys and other crystals with few anions or none in our tests, it missed measured formation enthalpies by 0.05 eV per atom and volumes by 1.5% on average. Its competing phases and elements may have used one too. Put on one zero, their energies agreed within 0.13 meV per atom in nine of ten, but about one magnetic run in fifty ended in another state."}, "notes": ["A learned potential took the relaxation's first steps, and DFT finished it. No distortion of lower symmetry was looked for, except any that an order of spins or orbitals brings, so the crystal may be unstable against one.", "The hull is built from a list of measured and predicted phases of these elements, in the same method. Most of those were relaxed by a learned potential and then loosely by DFT, which in a few left the potential's cell as it was.", "The states at the Fermi level are averaged over about 0.1 eV.", "A label such as La1 counts that element's sites, in the structure's order.", "The formation energy is relative to double hcp La, fcc Al and diamond Ge.", "r²SCAN can give a metal moments that are too large, or that the real one lacks, and can choose the wrong order."], "caution": "Some of these results are doubtful; see the notes after them.", "structure": {"cell": {"a": 4.175, "b": 4.549, "c": 19.331}, "sites": [["La", "2a", 0, 0, 0], ["La", "4j", 0.5, 0, 0.1873], ["Al", "4i", 0, 0, 0.4341], ["Ge", "4j", 0.5, 0, 0.3591]], "relaxed_in": "r²SCAN", "before_relaxation": {"source": "a guess, made by putting other elements into a known structure and scaling its cell", "space_group": "Immm", "cell": {"a": 4.237, "b": 4.432, "c": 19.066}, "sites": [["La", "2a", 0, 0, 0], ["La", "4j", 0.5, 0, 0.1848], ["Al", "4i", 0, 0, 0.4367], ["Ge", "4j", 0.5, 0, 0.3568]]}}, "values": {"formation_energy_eV_per_atom": -0.808, "energy_above_hull_meV_per_atom": 0, "cohesive_energy_eV_per_atom": 4.63, "band_gap_eV": 0.0, "states_at_fermi_level_per_eV_per_atom": 0.39, "unenhanced_sommerfeld_coefficient_mJ_per_K2_per_mol_of_atoms": 0.93, "density_g_per_cm3": 5.57, "volume_Å3_per_atom": 26.23, "magnetic_order": "antiferromagnetic", "kind_of_order_is_decided_in_this_method": true, "net_moment_μB_per_formula_unit": 0.0, "dimensions_of_bonding": 3, "is_polar": false, "nearest_neighbours_Å": {"Al–Ge": 2.54, "La–Ge": 3.21, "La–Al": 3.27}, "neighbours": {"La1": "8 Al at 3.34 Å and 4 Ge at 3.55 Å", "La2": "5 Ge (4 at 3.21 and 1 at 3.32 Å), 2 Al at 3.27 Å and 4 La at 3.93 Å", "Al": "2 Ge at 2.54 Å, 1 Al at 2.55 Å and 6 La (2 at 3.27 and 4 at 3.34 Å)", "Ge": "2 Al at 2.54 Å (110° apart) and 7 La (4 at 3.21, 1 at 3.32 and 2 at 3.55 Å)"}, "lowest_mixture_of_other_formulas": [{"formula": "La2Al2Ge", "space_group": "Cmcm", "share_of_atoms": 0.536, "formation_energy_eV_per_atom": -0.726, "structure_is_from": "the Materials Project"}, {"formula": "La4Ge3", "space_group": "I-43d", "share_of_atoms": 0.25, "formation_energy_eV_per_atom": -0.974, "structure_is_by_analogy": true}, {"formula": "LaAlGe", "space_group": "I4_1md", "share_of_atoms": 0.214, "formation_energy_eV_per_atom": -0.803, "structure_is_from": "the Materials Project"}], "energy_above_that_mixture_meV_per_atom": -4}, "notes_on_the_results": {"notes": ["Learned potentials relaxed some other structures of this formula and put them higher, and DFT didn't calculate them, so one may still be lower. The nearest is in space group C2/m, and is estimated to lie about 50 meV per atom higher.", "The relaxed crystal is itself among the listed phases, one from our own calculations."]}, "run_times": {"relaxation_and_ground_state": ["The learned potential PET-MAD, first guess at the structure, which DFT may not use (7 atoms): 17 s on 4 vCPUs (AMD EPYC).", "r²SCAN single point, 7 runs (7 atoms): from 8 s (48 k-points, spin-polarised) to 61 s (240 k-points, spin-polarised, light settings) on 4 vCPUs, summing to 2.8 min.", "r²SCAN single point, 12 runs (spin-polarised): from 10 s (7 atoms, 480 k-points, light settings) to 64 s (28 atoms, 120 k-points, light settings) on 16 vCPUs (AMD EPYC), summing to 4.2 min.", "r²SCAN relaxation, 2 runs (spin-polarised, 5 steps): 14 s (7 atoms, 200 k-points) and 34 s (14 atoms, 256 k-points) on 16 vCPUs (AMD EPYC).", "r²SCAN single point with band energies (14 atoms, 256 k-points, bands at 156 k-points, spin-polarised): 61 s on 16 vCPUs (AMD EPYC).", "Together these used 1.8 vCPU-hours."]}}